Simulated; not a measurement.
{"formula": "Ho2OsGe2", "space_group": "C2/m", "property": "electric field gradients and quadrupole couplings", "method": {"name": "r²SCAN", "program": "our DFT code", "known_error": "These runs use's own PAW data, which differ from the ground state's."}, "notes": ["The gradients are for atoms at rest. Vzz is the tensor's principal value of largest size. A coupling is the size of eQVzz/h, for the isotope's tabulated quadrupole moment Q (Stone, IAEA, INDC(NDS)-0833, 2021). A site's number counts its element's sites in the structure's order.", "Spin–orbit coupling is left out, which can move the gradients at and beside Os. In our tests it moved some heavy elements' by next to nothing, and Bi's in Bi₂Se₃ by over half.", "We haven't compared a gradient at Os with measurement, so the known error doesn't cover it.", "In our tests on five metals of lanthanides with 4f in the core, each relaxed in both codes, our DFT code's and VASP's gradients at atoms other than the lanthanide and Pt differed by up to a quarter, and small ones and their asymmetries by more.", "Any hyperfine field from the 4f moments of Ho is left out.", "The remaining notes are on the crystal's structure and ground state.", "Ho is calculated as trivalent, with its 4f electrons held in the core, so their moment and levels are left out. Its PAW file is pslibrary's, regenerated with an added f projector that was set by agreement with VASP.", "The ground state's values with spin–orbit coupling are our DFT code's without it, plus the changes that VASP finds in r²SCAN, since our DFT code can't add it with our PAW files that hold 4f electrons in the core."], "caution": "Some of these results are doubtful; see the notes after them.", "values": {"sites": {"Ho1": {"Vzz_1e21_V_per_m2": null}, "Ho2": {"Vzz_1e21_V_per_m2": null}, "Os": {"Vzz_1e21_V_per_m2": 14.3, "asymmetry": 0.63, "Vzz_axis": "towards a neighbouring Ge", "isotope": "189Os", "quadrupole_coupling_size_MHz": 297, "highest_NQR_line_MHz": 158}, "Ge1": {"Vzz_1e21_V_per_m2": -8.07, "asymmetry": 0.65, "isotope": "73Ge", "quadrupole_coupling_size_MHz": 38.2, "highest_NQR_line_MHz": 6.15}, "Ge2": {"Vzz_1e21_V_per_m2": 8.87, "asymmetry": 0.36, "isotope": "73Ge", "quadrupole_coupling_size_MHz": 42.0, "highest_NQR_line_MHz": 6.93}}}, "structure": {"cell": {"a": 10.698, "b": 4.272, "c": 10.04, "beta": 118.11}, "sites": [["Ho", "4i", 0.0032, 0, 0.1744], ["Ho", "4i", 0.1832, 0, 0.6155], ["Os", "4i", 0.2694, 0, 0.1312], ["Ge", "4i", 0.3575, 0, 0.9388], ["Ge", "4i", 0.4874, 0, 0.6244]], "relaxed_in": "r²SCAN", "starting_structure": "a calculated one from the Materials Project"}, "ground_state": {"method": "r²SCAN", "program": "our DFT code", "energy_above_hull_meV_per_atom": 0, "magnetic_order_without_4f_moments": "none"}, "notes_on_the_results": {"notes": ["In 10²¹ V/m², Vzz comes out as −12.4 (asymmetry 0.13) at Ho1 and −10.5 (asymmetry 0.72) at Ho2. That isn't given as a value, since the 4f electrons are frozen as a round shell, which leaves out their own gradient.", "By Löwdin's projections in our DFT code, Os's d orbitals hold 7.17 electrons, and dxy + dx²−y² − (dxz + dyz)/2 − dz² is +0.11, with z along the axis of Vzz. These counts move charge from anions to cations, so they compare only between sites with like neighbours, and to about 0.03 electron. A positive imbalance makes Vzz more positive, but uneven p orbitals, which aren't counted, often outweigh it.", "At Ge1 and Ge2, a coarser mesh of k-points may change the gradient by up to a quarter, or by 0.04 × 10²¹ V/m² where it is small."]}, "run_times": {"this_property": ["Our DFT code, r²SCAN single point with electric field gradients (10 atoms, 2,160 k-points): 70 s on 16 vCPUs (Intel Xeon).", "Our DFT code, r²SCAN single point with electric field gradients on a coarser k-mesh as a check (10 atoms, 1,080 k-points): 2.8 min on 4 vCPUs (Intel Xeon).", "Our DFT code, r²SCAN single point (10 atoms, 480 k-points): 20 s on 16 vCPUs (AMD EPYC).", "Together these used 35 vCPU-minutes."]}}